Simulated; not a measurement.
{"formula": "Sc3Au2Zn4", "space_group": "C2/m", "property": "relaxed structure and formation energy", "method": {"name": "r²SCAN", "program": "our DFT code", "known_error": "On alloys and other crystals with few anions or none in our tests, it missed measured formation enthalpies by 0.05 eV per atom and volumes by 1.5% on average. Its competing phases and elements may have used any of our builds. Put on one zero, their energies agreed within 0.13 meV per atom in nine of ten, but about one magnetic run in fifty ended in another state."}, "notes": ["A learned potential took the relaxation's first steps, and DFT finished it. No distortion of lower symmetry was looked for, except any that an order of spins or orbitals brings, so the crystal may be unstable against one.", "The values with spin–orbit coupling rest on a further run, with no atom moved. All the others leave it out. In our tests on six compounds, our DFT code and VASP differed by 0.01 eV per atom on average in the coupling's effect on the formation energy.", "The hull is built from a list of measured and predicted phases of these elements, in the same method. Most of those were relaxed by a learned potential and then loosely by DFT, which in a few left the potential's cell as it was.", "In our tests the cohesive energies of 22 transition metals missed by 0.4 eV per atom on average, and a compound carries its elements' errors in proportion.", "The states at the Fermi level are averaged over about 0.1 eV.", "A label such as Sc1 counts that element's sites, in the structure's order.", "The formation energy is relative to hcp Sc (ferromagnetic in r²SCAN, unlike the real metal; the moments lower that metal by about 40 meV per Sc atom), fcc Au and hcp Zn.", "Our list of phases has no other structure of this formula, so none was compared."], "structure": {"cell": {"a": 9.893, "b": 4.408, "c": 8.239, "beta": 118.38}, "sites": [["Sc", "2a", 0, 0, 0], ["Sc", "4i", 0.3303, 0, 0.3376], ["Au", "4i", 0.3929, 0, 0.7276], ["Zn", "4i", 0.0544, 0, 0.3932], ["Zn", "4i", 0.2835, 0, 0.9568]], "relaxed_in": "r²SCAN", "before_relaxation": {"source": "a calculated one from the Alexandria database", "space_group": "C2/m", "cell": {"a": 9.961, "b": 4.454, "c": 8.339, "beta": 118.91}, "sites": [["Sc", "2a", 0, 0, 0], ["Sc", "4i", 0.3313, 0, 0.3356], ["Au", "4i", 0.3915, 0, 0.7265], ["Zn", "4i", 0.0549, 0, 0.3939], ["Zn", "4i", 0.2819, 0, 0.9551]]}}, "values": {"formation_energy_eV_per_atom": -0.58, "energy_above_hull_meV_per_atom": 2, "cohesive_energy_eV_per_atom": 3.34, "band_gap_eV": 0.0, "states_at_fermi_level_per_eV_per_atom": 0.47, "unenhanced_sommerfeld_coefficient_mJ_per_K2_per_mol_of_atoms": 1.11, "density_g_per_cm3": 8.3, "volume_Å3_per_atom": 17.56, "magnetic_order": "none", "formation_energy_with_spin_orbit_eV_per_atom": -0.6, "band_gap_with_spin_orbit_eV": 0.0, "states_at_fermi_level_with_spin_orbit_per_eV_per_atom": 0.48, "dimensions_of_bonding": 3, "is_polar": false, "nearest_neighbours_Å": {"Zn–Zn": 2.46, "Au–Zn": 2.57, "Sc–Zn": 2.95, "Sc–Au": 2.96}, "neighbours": {"Sc1": "4 Au at 2.96 Å, 8 Zn (4 at 2.97, 2 at 2.99 and 2 at 3.02 Å) and 2 Sc at 3.13 Å", "Sc2": "8 Zn at 2.95 to 3.07 Å, 4 Au (1 at 2.97, 2 at 2.98 and 1 at 3.03 Å) and 2 Sc at 3.13 and 3.15 Å", "Au": "5 Zn (3 at 2.57 to 2.58 and 2 at 3.02 to 3.17 Å) and 6 Sc at 2.96 to 3.03 Å", "Zn1": "2 Zn at 2.46 and 3.21 Å, 3 Au (2 at 2.57 and 1 at 3.17 Å) and 6 Sc at 2.95 to 3.02 Å", "Zn2": "3 Zn (2 at 2.50 and 1 at 3.21 Å), 2 Au at 2.58 and 3.02 Å and 6 Sc at 2.95 to 3.07 Å"}, "shortest_distances_of_other_pairs_Å": {"Au–Au": 3.95}, "lowest_mixture_of_other_formulas": [{"formula": "ScAuZn", "space_group": "P-62m", "share_of_atoms": 0.667, "formation_energy_eV_per_atom": -0.669, "structure_is_from": "OQMD"}, {"formula": "ScZn2", "space_group": "P6/mmm", "share_of_atoms": 0.333, "formation_energy_eV_per_atom": -0.407, "structure_is_by_analogy": true}], "energy_above_that_mixture_meV_per_atom": 2}, "notes_on_the_results": {"notes": ["No lower state came from starting with parallel or opposed spins."]}, "run_times": {"relaxation_and_ground_state": ["The learned potential PET-MAD, first guess at the structure, which DFT may not use (9 atoms): 11 s on 4 vCPUs (AMD EPYC).", "Our DFT code, r²SCAN single point, 3 runs (9 atoms): from 10 s (240 k-points, light settings) to 17 s (72 k-points, spin-polarised) on 4 vCPUs (AMD EPYC), summing to 39 s.", "Our DFT code, r²SCAN single point, 9 runs: from 9 s (9 atoms, 240 k-points, spin-polarised, light settings) to 27 s (18 atoms, 120 k-points, spin-polarised, light settings) on 16 vCPUs, summing to 2.1 min.", "Our DFT code, r²SCAN relaxation, 2 runs (9 atoms, 4 steps): 11 s (240 k-points) and 19 s (576 k-points) on 16 vCPUs (AMD EPYC).", "Our DFT code, r²SCAN single point with band energies (9 atoms, 288 k-points, bands at 414 k-points): 16 s on 16 vCPUs (AMD EPYC).", "Our DFT code, r²SCAN single point with density of states (9 atoms, 135 k-points, 1,080-point k-mesh for the density of states): 12 s on 16 vCPUs (AMD EPYC).", "Our DFT code, r²SCAN+SOC single point with density of states (9 atoms, 135 k-points, 1,080-point k-mesh for the density of states): 39 s on 16 vCPUs (AMD EPYC).", "Together these used 63 vCPU-minutes."]}}